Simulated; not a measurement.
{"formula": "Cs3KZn2Br8", "space_group": "P-3m1", "property": "Bader charges", "method": {"name": "r²SCAN+rVV10, with Bader's analysis of the density", "program": "our DFT code", "known_error": "In our tests on over 100 crystals, our DFT code's and VASP's mean charges of an element differed by 0.01 e in the median, and by about 0.3 e at most, in perchlorates, where our DFT code's match a calculation with all the electrons."}, "notes": ["Sites are numbered by element in the order of the structure's list, and are given only where an element's atoms differ by 0.05 e or more.", "A Bader charge is not an oxidation state: in a salt it's usually smaller, and in an alloy it also counts how the atoms share the space.", "Our own script averages the atoms' charges, and gives any maximum of the density on a bond between two like atoms of a non-metal or metalloid to those atoms.", "The remaining notes are on the crystal's structure and ground state.", "The gap of a halide in r²SCAN+rVV10 is typically 25 to 35% too narrow, by our tests."], "structure": {"cell": {"a": 7.787, "c": 10.033}, "sites": [["Cs", "1a", 0, 0, 0], ["Cs", "2d", "1/3", "2/3", 0.3796], ["K", "1b", 0, 0, 0.5], ["Zn", "2d", "1/3", "2/3", 0.8034], ["Br", "2d", "1/3", "2/3", 0.036], ["Br", "6i", 0.1708, 0.8292, 0.7019]], "relaxed_in": "r²SCAN+rVV10", "starting_structure": "a calculated one from the Alexandria database"}, "values": {"mean_charges_e": {"Cs": 0.87, "K": 0.82, "Zn": 1.03, "Br": -0.69}, "charges_of_unlike_sites_e": {"Br1": -0.65, "Br2": -0.7}, "mean_basin_volumes_Å3": {"Cs": 42.2, "K": 19.4, "Zn": 13.6, "Br": 44.1}}, "ground_state": {"method": "r²SCAN+rVV10", "program": "our DFT code", "energy_above_hull_meV_per_atom": 44, "magnetic_order": "none"}, "run_times": {"this_property": ["Our DFT code, r²SCAN+rVV10 single point with Bader charges (14 atoms, 100 k-points): 28 s on 4 vCPUs (Intel Xeon)."]}}